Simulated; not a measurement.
{"material": "amorphous Ge₄₉In₁₃Te₃₈", "family": "selector and phase-change alloys", "design": {"base": "Ge", "second": "Te", "second_percent": 38, "third": "In", "third_percent": 13, "fourth": null, "fourth_percent": 0}, "nominal_atomic_percent": {"Ge": 49.0, "In": 13.0, "Te": 38.0}, "method": "One cell of this glass, which learned potentials quenched from the melt and DFT then relaxed. One cell's values scatter about the glass's. The melts were cooled under a load, which was chosen to bring six trial glasses near their measured densities. So fast a quench leaves more disorder than a real glass has, and the composition may really crystallise or unmix. VASP then calculated the cells in r²SCAN+rVV10 at one k-point, without spin. A cell counts as relaxed if no force is over 0.15 eV/Å. A learned potential proposes how the ions follow a strain or a field, and directions in which it slides are pinned. That can leave one cell's modulus a fifth too high. The moduli are Voigt's averages, an upper bound. Neighbours are counted within 0.4 Å of the sum of their covalent radii but not across four-membered rings, and their means are over the atoms. The mean bond length averages each kind of bond's median. The formation energy is from the elements' crystals and molecules, whose runs had their own cutoff and k-meshes, with no correction. The electrons' responses are plain r²SCAN's. The spectrum is of independent electrons on a finer mesh, with the empty bands raised by HSE06's shift. Tauc's line is fitted where α is 100,000 to 400,000 per cm. The index is at 1550 nm, from that spectrum alone. The index leaves out the defects' absorption, below the Tauc gap or under 0.25 eV in r²SCAN. A nearly gapless cell's index can be a fifth from the others'.", "check_against_measurements": {"summary": "Against measurements on chalcogenide films and glasses, this method's mean error, and its root-mean-square error in a change, were: density 3% low and 4% (32 cases, and 1 with no value); Young's modulus 14% low and 20% (32 cases); index 7% high and 11% (18 cases); dielectric constant κ 4% high and 24% (8 cases, and 2 with no value); Tauc gap 22% low and 29% (27 cases). Over amorphous materials of all sorts, they were 1% high and 2% for 50 bond lengths, and 1% high and 13% for 53 coordination numbers. Between like materials the Tauc gap did no better than predicting no change. There were too few cases to judge dielectric constant κ. No formation energy or thermal conductivity was compared.", "properties": {"density": {"bar": "met", "least_change_taken_as_resolved": "10%"}, "Young's modulus": {"bar": "missed, with an error in a change of 20%, against a bar of 13% and 44% for predicting no change", "least_change_taken_as_resolved": "22%"}, "refractive index": {"bar": "missed, with an error in a change of 11%, against a bar of 3.5% and 22% for predicting no change", "least_change_taken_as_resolved": "13%"}, "mean bond length": {"bar": "missed, with an error in a change of 2.7% among films, against a bar of 2% and 22% for predicting no change", "least_change_taken_as_resolved": "4%"}, "mean coordination number": {"bar": "missed, with an error in a change of 13% (15% among films), against a bar of 10% and 69% for predicting no change", "least_change_taken_as_resolved": "17%"}}, "failed": {"Tauc gap, between like materials": "an error in a change of 29%, against a bar of 9% and 24% for predicting no change"}}, "atoms_in_the_cell": {"Ge": 48, "In": 12, "Te": 37}, "density_g_per_cm3": 5.725, "youngs_modulus_gpa": 45.557, "mean_coordination": 3.464, "mean_bond_length_angstrom": 2.688, "formation_energy_ev_per_atom": -0.013, "refractive_index": 4.964, "bulk_modulus_gpa": 32.412, "shear_modulus_gpa": 17.996, "hse06_gap_between_levels_at_gamma_ev": 0.505, "failures": ["It gave no response to a field. Its gap in r²SCAN is under 0.25 eV, which is too narrow for a finite field."], "structure_from_the_learned_potential": {"cubic_cell_side_angstrom": 14.076, "positions_angstrom": {"Ge": [[6.383, 4.691, 8.818], [6.482, 4.914, 0.009], [10.154, 11.303, 10.255], [1.377, 3.627, 0.523], [9.582, 1.991, 7.396], [5.713, 3.738, 5.202], [13.894, 2.278, 10.022], [9.501, 12.979, 13.928], [9.727, 11.422, 7.76], [10.554, 2.094, 10.711], [12.253, 0.468, 9.975], [8.625, 7.806, 9.003], [11.482, 9.919, 4.602], [3.991, 1.736, 10.32], [4.22, 0.987, 0.011], [6.029, 11.256, 8.97], [0.65, 7.687, 1.89], [13.054, 4.205, 8.452], [6.094, 12.105, 11.373], [4.289, 13.85, 11.885], [9.491, 2.962, 5.177], [10.525, 3.734, 8.859], [2.922, 9.661, 13.108], [9.7, 11.082, 3.222], [5.741, 2.257, 8.633], [12.558, 8.186, 9.792], [7.406, 2.265, 4.042], [7.037, 12.75, 5.012], [3.338, 3.746, 11.648], [8.698, 5.322, 9.47], [1.623, 7.582, 6.775], [11.688, 12.371, 6.434], [7.696, 0.783, 8.394], [8.519, 0.748, 10.681], [11.838, 3.236, 4.395], [8.538, 12.597, 11.658], [0.024, 10.03, 10.601], [5.01, 5.484, 6.866], [7.55, 12.55, 7.469], [3.971, 3.669, 14.067], [11.49, 0.469, 7.624], [10.234, 8.831, 10.517], [5.431, 0.288, 3.857], [12.43, 12.197, 10.841], [11.899, 10.82, 0.54], [3.312, 12.92, 3.336], [9.378, 10.637, 0.8], [1.045, 2.117, 2.504]], "In": [[1.852, 3.256, 5.087], [2.016, 5.821, 10.601], [8.938, 1.508, 0.103], [8.748, 6.326, 3.146], [1.656, 10.29, 5.585], [4.268, 6.746, 3.109], [12.177, 6.886, 13.355], [1.885, 12.627, 9.023], [5.756, 10.949, 1.451], [12.207, 5.947, 4.848], [12.978, 13.398, 4.222], [8.465, 5.02, 12.146]], "Te": [[1.581, 13.456, 5.228], [12.161, 13.157, 13.4], [4.171, 3.897, 3.103], [2.948, 7.101, 0.551], [5.745, 9.911, 12.856], [13.323, 10.956, 2.784], [13.456, 5.303, 1.228], [9.417, 13.599, 4.148], [8.141, 3.653, 1.882], [1.105, 6.381, 4.384], [9.57, 7.796, 12.866], [12.963, 7.563, 7.219], [1.918, 1.368, 8.675], [6.142, 8.637, 9.325], [13.711, 9.3, 13.381], [5.286, 5.633, 10.996], [7.197, 10.304, 3.893], [13.22, 2.145, 6.398], [2.126, 12.337, 11.799], [2.012, 13.996, 1.25], [9.291, 9.001, 6.748], [13.101, 5.853, 10.89], [3.194, 10.39, 2.537], [3.967, 11.719, 7.408], [10.865, 3.318, 12.988], [6.241, 13.786, 1.287], [0.823, 2.051, 12.513], [6.848, 2.099, 12.19], [2.521, 8.597, 10.561], [11.173, 7.763, 2.747], [13.722, 11.272, 7.935], [9.099, 5.521, 5.799], [6.693, 7.275, 1.494], [12.456, 1.5, 2.391], [4.521, 1.706, 6.359], [4.977, 7.778, 5.652], [2.458, 5.062, 7.779]]}}, "structure_relaxed_by_dft": {"cubic_cell_side_angstrom": 14.061, "positions_angstrom": {"Ge": [[6.384, 4.63, 8.865], [6.484, 4.782, 14.053], [10.173, 11.268, 10.277], [1.336, 4.168, 13.998], [9.631, 1.979, 7.34], [5.815, 3.753, 5.276], [13.93, 2.246, 10.061], [9.488, 12.972, 13.946], [9.776, 11.419, 7.788], [10.556, 2.067, 10.67], [12.279, 0.432, 9.926], [8.66, 7.773, 8.935], [11.65, 9.98, 4.733], [4.0, 1.665, 10.29], [4.336, 0.952, 14.047], [6.015, 11.225, 8.978], [0.296, 7.658, 1.988], [13.039, 4.185, 8.443], [6.068, 12.049, 11.383], [4.285, 13.783, 11.864], [9.588, 2.892, 5.084], [10.511, 3.713, 8.842], [2.857, 9.555, 13.144], [9.794, 11.04, 3.283], [5.767, 2.199, 8.624], [12.623, 8.078, 9.85], [7.433, 2.199, 4.092], [7.043, 12.765, 4.994], [3.446, 3.648, 11.685], [8.712, 5.304, 9.482], [1.593, 7.559, 6.816], [11.599, 12.397, 6.273], [7.735, 0.758, 8.355], [8.543, 0.691, 10.666], [11.937, 3.243, 4.264], [8.542, 12.522, 11.673], [0.173, 9.927, 10.561], [5.038, 5.457, 6.945], [7.563, 12.495, 7.468], [4.049, 3.551, 0.082], [11.55, 0.464, 7.559], [10.265, 8.808, 10.464], [5.441, 0.302, 3.807], [12.485, 12.18, 10.844], [11.93, 10.86, 0.557], [3.299, 12.959, 3.388], [9.401, 10.611, 0.842], [1.218, 2.644, 2.141]], "In": [[1.928, 3.075, 4.967], [1.849, 5.564, 10.695], [8.935, 1.509, 0.108], [8.678, 6.384, 3.044], [1.588, 10.327, 5.723], [4.044, 6.848, 3.361], [11.982, 7.025, 13.431], [1.817, 12.6, 8.973], [5.65, 10.842, 1.425], [12.141, 5.968, 4.757], [12.883, 13.642, 4.081], [8.483, 5.055, 12.172]], "Te": [[1.534, 13.467, 5.223], [12.136, 13.198, 13.377], [4.258, 4.0, 3.208], [2.758, 7.123, 0.787], [5.695, 9.789, 12.823], [13.361, 11.017, 2.797], [13.112, 5.274, 1.22], [9.484, 13.602, 4.221], [8.138, 3.618, 1.924], [1.106, 6.347, 4.393], [9.393, 7.902, 12.815], [12.887, 7.493, 7.261], [1.957, 1.348, 8.63], [6.184, 8.613, 9.365], [13.69, 9.304, 13.371], [5.256, 5.597, 11.009], [7.195, 10.319, 3.836], [13.251, 2.138, 6.364], [2.104, 12.294, 11.76], [2.101, 0.122, 1.294], [9.283, 9.025, 6.711], [12.969, 5.731, 11.032], [3.055, 10.425, 2.503], [3.987, 11.799, 7.384], [10.818, 3.318, 12.956], [6.287, 13.651, 1.276], [0.604, 1.973, 12.587], [6.873, 2.048, 12.173], [2.535, 8.347, 10.596], [11.078, 7.895, 2.71], [13.603, 11.271, 7.971], [9.133, 5.465, 5.691], [6.463, 7.157, 1.479], [12.646, 1.757, 2.117], [4.602, 1.666, 6.313], [5.142, 7.783, 5.833], [2.442, 4.951, 7.703]]}}, "run_times": ["melt and quench on a learned NEP in LAMMPS, and an anneal on PET-MAD-S 1.6, 6 runs (97 to 103 atoms): 997 to 1,131 s each on 4 vCPUs (AMD EPYC).", "r²SCAN+rVV10 relaxation in VASP, 6 runs (97 to 103 atoms): 614 to 1,138 s each on 16 vCPUs (AMD EPYC, Intel Xeon).", "r²SCAN response to a field in VASP, with no result, 3 runs: 54 to 154 s each on 16 vCPUs (AMD EPYC, Intel Xeon).", "r²SCAN+rVV10 elastic constants in VASP, 6 runs (97 to 103 atoms): 586 to 1,558 s each on 16 vCPUs (AMD EPYC, Intel Xeon).", "HSE06 levels in VASP, 4 runs (97 to 103 atoms): 143 to 205 s each on 16 vCPUs (AMD EPYC).", "r²SCAN optical spectrum in VASP, 4 runs (97 to 103 atoms): 513 to 1,023 s each on 16 vCPUs (AMD EPYC).", "r²SCAN response to a field in VASP (103 atoms): 2,571 s on 16 vCPUs (AMD EPYC).", "r²SCAN+rVV10 force constants in VASP (103 atoms): 570 s on 16 vCPUs (Intel Xeon)."]}